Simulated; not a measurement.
{"formula": "In2HfS3", "space_group": "P2_1/m", "property": "plasma frequency and Fermi velocity", "method": {"name": "r²SCAN+rVV10", "program": "The DFT code and BoltzTraP2 26.3.1", "known_error": "In our tests on 28 metals, its plasma frequencies missed the measured ones by 13% in the median and were mostly too high, most of all in the magnets Fe and FeSn, at 1.7 and 2.6 times the measured."}, "caution": "Some of these results are doubtful; see the notes after them.", "structure": {"cell": {"a": 8.917, "b": 3.674, "c": 9.018, "beta": 100.08}, "sites": [["In", "2e", 0.0002, 0.25, 0.1793], ["In", "2e", 0.7543, 0.25, 0.5494], ["Hf", "2e", 0.4094, 0.25, 0.8263], ["S", "2e", 0.1527, 0.25, 0.6647], ["S", "2e", 0.499, 0.25, 0.3277], ["S", "2e", 0.6729, 0.25, 0.0044]], "relaxed_in": "r²SCAN+rVV10", "starting_structure": "a calculated one, made by putting other elements into a structure from the Materials Project or the Crystallography Open Database and relaxing it with the learned potential PET-OMat"}, "values": {"plasma_frequency_eV": null, "rms_fermi_velocity_1e5_m_per_s": null, "resistivity_times_mean_free_path_1e-16_ohm_m2": null}, "ground_state": {"method": "r²SCAN+rVV10", "program": "dft", "energy_above_hull_meV_per_atom": 32, "magnetic_order": "none"}, "notes_on_the_results": {"notes": ["BoltzTraP2 interpolated the bands from 11268 irreducible k-points. The sums over the Fermi surface are at 300 K, without spin–orbit coupling. The plasma frequency is Drude's, unscreened. All electrons are taken to have one mean free path λ, which isn't calculated. Correlations that make electrons heavier are left out. The figures below failed a check, so they are only a guide, and aren't given as values.", "The plasma frequency is 0.37 eV at 3° from c, 0.32 along b and 0.15 at 3° from the normal to the bc plane, with a root mean square of 0.30. The root-mean-square velocity is 2.21 × 10⁵ m/s. On their own k-mesh, these sums have 0.017 states per eV and atom at the Fermi level.", "The resistivity times λ is 889 × 10⁻¹⁶ Ω m² at 4° from c, 1300 along b and 3900 at 4° from the normal to the bc plane, with a harmonic mean of 1400. A product of over 999 isn't given as a value, since it is only rough, and the k-mesh's noise can make it far too low.", "With under 0.02 states per eV and atom at the Fermi level the sums are unsure, since the k-meshes may miss or misjudge such small pockets of carriers. The valence and conduction bands overlap by next to nothing, if at all, so the number of carriers depends strongly on the temperature.", "A plasma frequency under 0.2 eV may be mostly the k-mesh's noise.", "The remaining notes are on the crystal's structure and ground state.", "The crystal's relaxation moved far from the starting structure.", "The ground state's bands, in r²SCAN+rVV10, touch or overlap only slightly, and that functional can close a real gap."]}, "run_times": {"this_property": ["r²SCAN+rVV10 single point with band energies, 19 runs (12 atoms, 90 k-points): from 12 s (bands at 72 k-points) to 66 s (bands at 1,609 k-points) on 16 vCPUs (AMD EPYC), summing to 14 min.", "BoltzTraP2, band interpolation and Boltzmann transport, 4 runs (12 atoms, 3 bands): from 3 s (72 irreducible k-points) to 14 s (1,454 irreducible k-points) on 4 vCPUs (AMD EPYC), summing to 25 s.", "BoltzTraP2, band interpolation and Boltzmann transport, 2 runs (12 atoms, 3 bands): 37 s (4,060 irreducible k-points) and 12 min (11,268 irreducible k-points) on 32 vCPUs.", "Together these used 10 vCPU-hours."]}}